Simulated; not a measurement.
{"formula": "LaYBiAs", "space_group": "R3m", "property": "band gap", "method": {"name": "HSE06, without phonons or spin–orbit coupling, but for the values that name the coupling", "program": "dft", "known_error": "In our tests HSE06 closed several narrow gaps, of up to 0.3 eV, and an optical one of 0.75 eV. A zero can also be false where the real crystal has a lower symmetry."}, "structure": {"cell": {"a": 4.383, "c": 21.698}, "sites": [["La", "3a", 0, 0, 0], ["Y", "3a", 0, 0, 0.4865], ["Bi", "3a", 0, 0, 0.2385], ["As", "3a", 0, 0, 0.7469]], "relaxed_in": "r²SCAN+rVV10", "starting_structure": "a calculated one from the Alexandria database"}, "values": {"band_gap_eV": 0.0, "band_gap_with_spin_orbit_eV": 0.0}, "ground_state": {"method": "r²SCAN+rVV10", "program": "dft", "energy_above_hull_meV_per_atom": 75, "band_gap_eV": 0.0, "band_gap_with_spin_orbit_eV": 0.0, "magnetic_order": "none"}, "notes_on_the_results": {"notes": ["When HSE06 is made self-consistent with spin–orbit coupling, any gap is still under 0.05 eV.", "The remaining notes are on the crystal's structure and ground state.", "Spin–orbit coupling takes the ground state's density of states at the Fermi level from 0.11 to 0.15 per eV per atom."]}, "run_times": {"this_property": ["HSE06 single point (4 atoms, 108 k-points): 12 s on 16 vCPUs (AMD EPYC).", "HSE06+SOC single point (4 atoms, 108 k-points): 50 s on 16 vCPUs (AMD EPYC).", "Together these used 17 vCPU-minutes."]}}